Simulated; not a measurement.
{"formula": "BaAu2Te2", "space_group": "I4_1/amd", "property": "Seebeck coefficient against doping and temperature", "of": {"carriers": "holes"}, "method": {"name": "Boltzmann equation at a constant relaxation time, on HSE06's bands with spin–orbit coupling, as our own script fitted them to its levels and r²SCAN's", "program": "The DFT code and BoltzTraP2 26.3.1", "known_error": "In our only tests with gaps over 1 eV in r²SCAN, on three oxides and TiCoSb, whose gaps reach 2.2 eV, it fell short of all 14 measured coefficients, typically by a third."}, "notes": ["BoltzTraP2 interpolated the bands from 121 k-points that symmetry leaves distinct, and misses further points near the edges by about 1 meV.", "Each mass is that of one parabolic band with as many holes and the same conductivity or Seebeck coefficient.", "The values without an axis are for grains of all orientations side by side.", "While one sign of carrier conducts, the coefficient depends on how the relaxation time changes with energy, and not on its length. The second set of values has scattering in proportion to the density of states, which in doped crystals missed measurements by more, nearly always falling short, and sometimes had the wrong sign.", "Doping only moves the Fermi level in the static crystal's bands, which is crude at 10²¹ per cm³. Phonon drag and polarons are left out, and whether the crystal can be so doped or so heated isn't calculated.", "The remaining notes are on the crystal's structure and ground state.", "The gap in r²SCAN+rVV10 is typically 20 to 30% too narrow, by our tests."], "caution": "Some of these results are doubtful; see the notes after them.", "structure": {"origin_choice": 2, "cell": {"a": 6.929, "c": 14.36}, "sites": [["Ba", "4a", 0, 0.75, 0.125], ["Au", "8d", 0, 0, 0.5], ["Te", "8e", 0, 0.25, 0.1164]], "relaxed_in": "r²SCAN+rVV10", "starting_structure": "a guess, made by putting other elements into another crystal's structure, and relaxing or resizing it with learned potentials"}, "values": {"net_doping_per_cm3": [1e+18, 1e+19, 1e+20, 1e+21], "seebeck_coefficient_microvolt_per_K": {"300 K": [488, 293, 126, 33], "600 K": [590, 393, 206, 64], "900 K": [646, 448, 256, 89]}, "seebeck_coefficient_with_scattering_by_density_of_states_microvolt_per_K": {"300 K": [430, 236, 75, 10], "600 K": [522, 326, 144, 22], "900 K": [579, 381, 191, 37]}, "seebeck_coefficient_by_axis_microvolt_per_K": {"a": {"300 K": [492, 298, 131, 34], "600 K": [596, 399, 212, 66], "900 K": [652, 454, 261, 92]}, "c": {"300 K": [475, 279, 108, 25], "600 K": [564, 367, 180, 47], "900 K": [618, 421, 228, 70]}}, "conductivity_over_relaxation_time_1e18_per_ohm_m_s": {"300 K": [0.048, 0.48, 4.6, 36], "600 K": [0.045, 0.45, 4.3, 34], "900 K": [0.04, 0.4, 3.9, 31]}, "conductivity_over_relaxation_time_by_axis_1e18_per_ohm_m_s": {"a": {"300 K": [0.055, 0.55, 5.5, 47], "600 K": [0.054, 0.54, 5.3, 44], "900 K": [0.05, 0.5, 4.9, 40]}, "c": {"300 K": [0.033, 0.33, 2.9, 14], "600 K": [0.026, 0.26, 2.4, 13], "900 K": [0.021, 0.21, 1.9, 12]}}, "undoped_seebeck_coefficient_microvolt_per_K": {"900 K": -340}, "undoped_seebeck_coefficient_with_scattering_by_density_of_states_microvolt_per_K": {"900 K": -674}, "undoped_seebeck_coefficient_by_axis_microvolt_per_K": {"a": {"900 K": -71}, "c": {"900 K": -767}}, "undoped_conductivity_over_relaxation_time_1e18_per_ohm_m_s": {"900 K": 0.00022}, "undoped_conductivity_over_relaxation_time_by_axis_1e18_per_ohm_m_s": {"a": {"900 K": 0.0002}, "c": {"900 K": 0.00025}}, "undoped_carriers_of_each_sign_per_cm3": {"900 K": 1800000000000000.0}, "fermi_level_below_the_valence_band_top_eV": {"300 K": [-0.08, -0.02, 0.07, 0.3], "600 K": [-0.22, -0.1, 0.04, 0.28], "900 K": [-0.39, -0.21, -0.02, 0.26]}, "conductivity_mass_in_electron_masses": {"300 K": [0.59, 0.59, 0.61, 0.78], "600 K": [0.63, 0.63, 0.65, 0.83], "900 K": [0.7, 0.7, 0.72, 0.91]}, "seebeck_mass_in_electron_masses": {"300 K": [0.96, 0.97, 1.0, 1.1], "600 K": [1.1, 1.1, 1.1, 1.1], "900 K": [1.1, 1.1, 1.1, 1.1]}, "highest_power_factor_over_relaxation_time_1e10_W_per_m_K2_s": {"300 K": 7.5, "600 K": 21, "900 K": 33}, "doping_at_that_power_factor_per_cm3": {"300 K": 2e+20, "600 K": 3e+20, "900 K": 4e+20}, "seebeck_coefficient_at_that_power_factor_microvolt_per_K": {"300 K": 98, "600 K": 140, "900 K": 159}, "with_a_coefficient_of_at_least_100_microvolt_per_K": {"highest_power_factor_over_relaxation_time_1e10_W_per_m_K2_s": {"300 K": 7.5}, "doping_at_that_power_factor_per_cm3": {"300 K": 2e+20}, "seebeck_coefficient_at_that_power_factor_microvolt_per_K": {"300 K": 100}}, "gap_of_these_bands_eV": 1.7}, "ground_state": {"method": "r²SCAN+rVV10", "program": "dft", "energy_above_hull_meV_per_atom": 101, "magnetic_order": "none"}, "notes_on_the_results": {"notes": ["The bands are r²SCAN's, corrected by a fit to HSE06's own levels at 35 k-points. Near the edges the fit misses a point that is left out of it by about 2 meV, on average.", "The bands have a gap of 1.70 eV, against a gap of 1.22 eV in r²SCAN with spin–orbit coupling.", "Within 0.3 eV of their top, the valence bands have maxima at the zone-boundary point k = (0, 0, 1) (one valley, shared by 2 bands). Here k is in the reciprocal axes of the conventional cell. Valleys with a barrier of under 15 meV between them count as one.", "The undoped values hang on the gap, and the coefficient above all on the assumption that electrons and holes have the same relaxation time. At 900 K they hold only for a perfect crystal, since a real one's defects can outnumber so few carriers. At 900 K the coefficient can be tens of μV/K off, since the sums count no state over 18 kT from the Fermi level. At 300 and 600 K the gap is too wide for the sums to give them.", "The highest power factor is sought among the dopings of 10¹⁷ to 10²¹ per cm³ that give the coefficient the carriers' own sign, and leave the Fermi level within 0.5 eV of the gap. At 300 K its coefficient is under 100 μV/K in size, so the carriers' own conduction of heat would leave a poor thermoelectric.", "The remaining notes are on the crystal's structure and ground state.", "Another structure of this formula, one built by analogy with a form of BaAg₂Te₂, in space group Pnma, lies 49 meV per atom below the crystal."]}, "run_times": {"this_property": ["r²SCAN single point, 2 runs (10 atoms): 9 s (32 k-points) and 13 s (147 k-points) on 4 vCPUs (AMD EPYC).", "r²SCAN single point with band energies, 2 runs (10 atoms, 32 k-points): 13 s (bands at 14 k-points) and 22 s (bands at 41 k-points) on 4 vCPUs (AMD EPYC).", "r²SCAN+SOC single point with band energies, 4 runs (10 atoms, 32 k-points): from 11 s (bands at 7 k-points) to 46 s (bands at 77 k-points) on 16 vCPUs (AMD EPYC), summing to 1.7 min.", "r²SCAN+SOC single point with band energies (10 atoms, 32 k-points, bands at 5 k-points): 29 s on 4 vCPUs (Intel Xeon).", "Gaussian-process model of a hybrid's correction to the bands, 3 runs: 1 s each on 4 vCPUs (Intel Xeon), summing to 3 s.", "HSE06+SOC single point with band energies, 3 runs (10 atoms, 16 k-points, light settings): from 55 s (bands at 9 k-points) to 75 s (bands at 12 k-points) on 32 vCPUs, summing to 3.2 min.", "BoltzTraP2, band interpolation and Boltzmann transport (10 atoms, 9 bands, 121 irreducible k-points): 3 s on 4 vCPUs (Intel Xeon).", "BoltzTraP2, band interpolation and search for valleys (10 atoms, 9 bands, 121 irreducible k-points): 2 s on 4 vCPUs (Intel Xeon).", "Together these used 2.3 vCPU-hours."]}}